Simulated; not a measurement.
{"formula": "HgS2O7", "space_group": "P2_1/c", "property": "orbital make-up of the electronic states", "method": {"name": "r²SCAN, with Löwdin's projections of the states", "program": "our DFT code", "known_error": "In our tests on 61 crystals, our DFT code and VASP agreed within 0.05 eV on a centre and 1 point on a share nine times in ten, but another choice of orbitals often changes a share by 10 to 60% of itself, and typically moves a centre by 0.1 eV, or by 0.3 for an early metal's d and 0.7 for a metal's p."}, "notes": ["Our DFT code projects the states on free atoms' orbitals, made orthogonal by Löwdin's method, and our own script averages over energy, so counts and shares are approximate.", "A shell's centre is the mean energy of the middle 80% of its filled states, over all its element's atoms, and its marks are the means around their 10% and 90% points. Its count includes its share of the bonds, so a formally empty shell has one too.", "Energies are from the valence-band top, and states are counted down to −12 eV, or −17 for Hg 5d. A shell may have gaps between its marks, so its centre is a mean and needn't be a level. Weight in a distant band can pull a mark far out, and the centre too.", "The shares of the highest filled and the lowest empty state are means over any states that are degenerate with them. Those within 0.3 eV can differ, since a flatter band nearby can outweigh that state.", "These states are calculated without spin–orbit coupling, which would split Hg 5d.", "The remaining notes are on the crystal's structure and ground state.", "The gap in r²SCAN is typically 20 to 30% too narrow, by our tests."], "caution": "Some of these results are doubtful; see the notes after them.", "values": {"filled_shells": {"Hg 5d": {"electrons_per_atom": 9.9, "centre_eV": -4.25, "lower_mark_eV": -6.0, "upper_mark_eV": -2.0}, "S 3p": {"electrons_per_atom": 1.3, "centre_eV": -6.48, "lower_mark_eV": -10.8, "upper_mark_eV": -3.1}, "O 2p": {"electrons_per_atom": 4.9, "centre_eV": -3.15, "lower_mark_eV": -7.3, "upper_mark_eV": -0.6}}, "shares_within_0.3_eV_of_the_valence_band_top_percent": {"O 2p": 89, "Hg 5d": 10, "the rest": 1}, "shares_within_0.3_eV_of_the_conduction_band_bottom_percent": {"O 2p": 17, "S 3p": 2, "the rest": 81}, "shares_of_the_highest_filled_state_percent": {"O 2p": 88, "Hg 5d": 11, "the rest": 1}, "shares_of_the_lowest_empty_state_percent": {"O 2p": 17, "S 3p": 1, "the rest": 82}}, "structure": {"cell": {"a": 5.225, "b": 13.029, "c": 9.611, "beta": 120.54}, "sites": [["Hg", "4e", 0.1398, 0.1573, 0.326], ["S", "4e", 0.2647, 0.6777, 0.5944], ["S", "4e", 0.3632, 0.0196, 0.6915], ["O", "4e", 0.0176, 0.1687, 0.0547], ["O", "4e", 0.2049, 0.5159, 0.2699], ["O", "4e", 0.2233, 0.1068, 0.5853], ["O", "4e", 0.2467, 0.7383, 0.7168], ["O", "4e", 0.3161, 0.5598, 0.6614], ["O", "4e", 0.4504, 0.5615, 0.1202], ["O", "4e", 0.4821, 0.2023, 0.9225]], "relaxed_in": "r²SCAN", "starting_structure": "a calculated one from the Materials Project"}, "ground_state": {"method": "r²SCAN", "program": "our DFT code", "energy_above_hull_meV_per_atom": 0, "magnetic_order": "none"}, "notes_on_the_results": {"notes": ["What a shell has below the lowest energy that is counted, as in the 2s bands of N, O and F, is left out, so its count can be short. That limit may run through a band here, so the marks and centres of S 3p may depend on it.", "The rest of the states lies in shells that aren't named, such as most elements' outer s, or in no orbital, as between the atoms. At the conduction-band bottom it is so large that the named shells are a poor description. Most metals' empty p shells aren't projected on, so their neighbours' counts and shares take in part of that weight."]}, "run_times": {"this_property": ["Our DFT code, r²SCAN single point with density of states (40 atoms, 45 k-points, 385-point k-mesh for the density of states): 88 s on 16 vCPUs (AMD EPYC)."]}}